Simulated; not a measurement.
{"formula": "TiNbNi", "space_group": "Fmmm", "property": "plasma frequency and Fermi velocity", "method": {"name": "r²SCAN", "program": "The DFT code and BoltzTraP2 26.3.1", "known_error": "In our tests on 28 metals, its plasma frequencies missed the measured ones by 13% in the median and were mostly too high, most of all in the magnets Fe and FeSn, at 1.7 and 2.6 times the measured."}, "notes": ["BoltzTraP2 interpolated the bands from 1000 irreducible k-points. The sums over the Fermi surface are at 300 K, without spin–orbit coupling. The plasma frequency is Drude's, unscreened. All electrons are taken to have one mean free path λ, which isn't calculated. Correlations that make electrons heavier are left out."], "values": {"plasma_frequency_eV": 2.99, "rms_fermi_velocity_1e5_m_per_s": 2.45, "resistivity_times_mean_free_path_1e-16_ohm_m2": 14.6, "lowest_plasma_frequency_eV": 2.65, "highest_plasma_frequency_eV": 3.28, "resistivity_times_mean_free_path_along_best_axis_1e-16_ohm_m2": 12.4, "resistivity_times_mean_free_path_along_worst_axis_1e-16_ohm_m2": 18.1}, "structure": {"cell": {"a": 4.906, "b": 8.186, "c": 8.999}, "sites": [["Ti", "8i", 0, 0, 0.1569], ["Nb", "8h", 0, 0.3418, 0], ["Ni", "8f", 0.25, 0.25, 0.25]], "relaxed_in": "r²SCAN", "starting_structure": "a calculated one from the Alexandria database"}, "ground_state": {"method": "r²SCAN", "program": "dft", "energy_above_hull_meV_per_atom": 22, "magnetic_order": "none"}, "notes_on_the_results": {"notes": ["The plasma frequency is 3.28 eV along c, 2.99 along b and 2.65 along a, with a root mean square of 2.99. On their own k-mesh, these sums have 0.86 states per eV and atom at the Fermi level.", "The resistivity times λ is 12.4 × 10⁻¹⁶ Ω m² along c, 14.4 along b and 18.1 along a, with a harmonic mean of 14.6."]}, "run_times": {"this_property": ["r²SCAN single point with band energies, 3 runs (6 atoms, 8×8×8 k-mesh): from 15 s (bands at 160 k-points) to 27 s (bands at 320 k-points) on 4 vCPUs (AMD EPYC), summing to 64 s.", "r²SCAN single point with band energies, 3 runs (6 atoms, 8×8×8 k-mesh): from 8 s (bands at 428 k-points) to 9 s (bands at 500 k-points) on 16 vCPUs (AMD EPYC), summing to 25 s.", "BoltzTraP2, band interpolation and Boltzmann transport, 3 runs (6 atoms, 6 bands): from 4 s (160 irreducible k-points) to 10 s (1,000 irreducible k-points) on 4 vCPUs (AMD EPYC), summing to 18 s.", "Together these used 12 vCPU-minutes."]}}